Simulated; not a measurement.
{"formula": "TlPb2PuCl8", "space_group": "P2/m", "property": "Bader charges", "method": {"name": "r²SCAN+U (U = 1 eV on Pu), with Bader's analysis of the density", "program": "our DFT code", "known_error": "In our tests on over 100 crystals, our DFT code's and VASP's mean charges of an element differed by 0.01 e in the median, and by about 0.3 e at most, in perchlorates, where our DFT code's match a calculation with all the electrons."}, "notes": ["A Bader charge is not an oxidation state: in a salt it's usually smaller, and in an alloy it also counts how the atoms share the space.", "Our own script averages the atoms' charges, and gives any maximum of the density on a bond between two like atoms of a non-metal or metalloid to those atoms.", "The values leave out spin–orbit coupling.", "The remaining notes are on the crystal's structure and ground state.", "Without spin–orbit coupling, the gap in r²SCAN+U of a compound of Pb, Bi or Po can be far wider than the real one, as it is in PbTe and Bi₂Te₃.", "With spin–orbit coupling a gap in r²SCAN+U is usually too narrow, so it needn't be nearer the real one than the gap without.", "r²SCAN+U can choose the wrong magnetic order, or give one to a crystal that really has none."], "caution": "The crystal's structure or ground state is in some doubt; see the notes after the results.", "values": {"mean_charges_e": {"Tl": 0.77, "Pb": 1.37, "Pu": 2.08, "Cl": -0.7}, "mean_basin_volumes_Å3": {"Tl": 32.3, "Pb": 25.4, "Pu": 20.8, "Cl": 35.1}}, "structure": {"cell": {"a": 6.641, "b": 8.926, "c": 6.745, "beta": 90.76}, "sites": [["Tl", "1a", 0, 0, 0], ["Pb", "2l", 0.5, 0.2471, 0.5], ["Pu", "1b", 0, 0.5, 0], ["Cl", "2m", 0.2686, 0, 0.6236], ["Cl", "2n", 0.2437, 0.5, 0.6676], ["Cl", "4o", 0.2462, 0.282, 0.1487]], "relaxed_in": "r²SCAN+U (U = 1 eV on Pu)", "starting_structure": "a calculated one from the Alexandria database"}, "ground_state": {"method": "r²SCAN+U", "program": "our DFT code", "energy_above_hull_meV_per_atom": 58, "magnetic_order": "ferromagnetic", "kind_of_order_is_decided_in_this_method": false}, "notes_on_the_results": {"notes": ["The basins leave out 4% of the cell, where the density is under 0.001 electrons per bohr³.", "The remaining notes are on the crystal's structure and ground state.", "The ground state's moments on plutonium are the spins alone, without the orbital moments that spin–orbit coupling brings. The real moments on plutonium, and their order, may be quite different, or they may vanish.", "The magnetic order is undecided, since the lowest states are too close to rank with confidence."]}, "run_times": {"this_property": ["Our DFT code, r²SCAN+U single point with Bader charges (12 atoms, 96 k-points, spin-polarised): 52 s on 16 vCPUs (Intel Xeon)."]}}